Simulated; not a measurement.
{"material": "amorphous SiO₂/largely crystalline HfO₂ with an oxide layer of 75% Ac and 25% Pb", "family": "dipole layers between amorphous silica and largely crystalline hafnia", "design": {"dopant": "Pb", "codopant": "Ac", "share": 75}, "added_cations_1e14_per_cm2": {"Ac": 5.44, "Pb": 1.81}, "method": "Learned potentials made this structure. NEP89 quenched the two films, and PET-MAD relaxed them, and then, with every mass set to 25 u, melted the middle of the stack at 5000 K, held it at 3200 K for 4.5 ps, cooled it to 1400 K in 9 ps and then to 100 K, and relaxed it. r²SCAN at 500 eV (PAW, Γ point, dipole correction) then relaxed it for up to 12 steps, towards 0.12 eV/Å. Atoms tagged 0 stayed where the potentials put them, and those tagged 2 moved as one body. The undoped stacks' and crystalline oxides' values were calculated beforehand in the DFT code, with the same PAW files. A threshold shift is the vacuum step of a blank, which is the same stack with a layer of HfO₂, less this stack's.", "check_against_measurements": "This method missed its check: for six elements, differences between mean shifts were 0.32 V off, where 0.25 was allowed and predicting no change gives 0.44. That supports a large change's direction, and not its size. The other quantities are unchecked. No measured shift was compared for Ac. No measured shift was compared for Pb.", "limits": "There is no silicon channel, gate metal or fixed charge, and the layer was put at the interface by hand. The potentials have no explicit long-range electrostatics. PET-MAD's energies favour large dipoles more than r²SCAN's do, so it probably exaggerates differences between layers. The slab's free faces can set its gap. The melt's height is fixed by an assumed volume for each oxide, which the added thickness mostly repeats.", "note": "This is one small glass. Its step scatters from glass to glass by 0.6 to 1.2 V, depending on the layer, so only the mean of many is a prediction. A state's shares are as the DFT code divides it among the atoms, and another division would give other shares.", "zero_of_the_shifts": "The blank only adds HfO₂ to HfO₂, which should shift nothing, yet its vacuum step lies 0.26 ± 0.05 V from that of the stack with no layer, for an unknown cause. So the zero of these shifts is unsure by about that much, and those from the blank were mostly more negative than the measured ones.", "threshold_shift_of_all_cells_V": {"mean": -0.815, "standard_error": 0.072, "cells": 127, "mean_from_the_stack_with_no_layer": -0.549}, "r2SCAN": {"vacuum_step_hafnia_less_silica_eV": -0.929, "slab_gap_eV": 3.174, "highest_filled_state_shares": {"O": 0.95, "Si": 0.0, "Hf": 0.04, "Ac": 0.01, "Pb": 0.0}, "lowest_empty_state_shares": {"O": 0.4, "Si": 0.02, "Hf": 0.01, "Ac": 0.06, "Pb": 0.5}, "threshold_shift_V": -0.659, "largest_force_left_eV_per_angstrom": 0.395, "dopants": {"Ac": {"effective_coordination_number": 6.54, "oxygen_bond_angstrom": 2.57, "share_of_its_oxygens_on_Si": 0.45, "share_of_its_oxygens_on_Hf": 0.61}, "Pb": {"effective_coordination_number": 3.66, "oxygen_bond_angstrom": 2.435, "share_of_its_oxygens_on_Si": 0.89, "share_of_its_oxygens_on_Hf": 0.22}}, "Si_O_Si_bridges": 42, "oxygens_on_one_Si": 12, "O_O_bonds": 0}, "structure_from_the_learned_potentials": {"cell_angstrom": [10.5, 10.5, 30.0], "elements": "O Si O O Si O O O O O O O Si Si O O Si Si O O Si O O O O O O Si Si O Si Si O Si Si Si O Si O O O Si Si O O O O O Si Si O O Si Si O O O O O O Si O O O O Si O O O O Si O O O O Hf O O Hf O O O O O O O Hf O O O O O O Hf O O O O Hf O O O Hf Hf O O Hf Hf O O O O O O O O Hf O Hf O Hf Hf O Hf O Hf O Hf O Hf Hf O Hf O O Hf O Hf Hf O O Hf O Hf Ac O O O O O Ac Ac O O Pb Ac O O O Ac Pb Ac O", "tags": "1110101000100111000001001001111110110001010111110001001000010100101100101222221122111122212121221122121111222111111212221222212121112121222112111111111111111111111", "positions_angstrom": [[3.7, 2.702, 10.263], [1.985, 7.912, 12.154], [3.904, 1.323, 12.534], [10.174, 3.996, 5.468], [8.127, 1.63, 13.513], [6.128, 1.006, 5.946], [5.808, 1.315, 10.527], [4.032, 7.667, 8.569], [0.287, 7.834, 7.784], [8.171, 8.088, 8.134], [6.667, 1.024, 13.3], [9.475, 1.37, 5.859], [5.433, 10.312, 6.84], [3.762, 4.277, 9.801], [9.803, 8.558, 10.115], [0.394, 7.464, 12.281], [9.619, 8.668, 8.534], [2.504, 10.096, 7.102], [2.319, 4.42, 5.847], [2.261, 8.677, 6.3], [0.765, 8.012, 6.24], [10.293, 10.003, 12.263], [1.303, 0.606, 6.729], [10.314, 9.224, 5.629], [8.419, 7.852, 12.238], [5.412, 8.695, 6.523], [7.575, 3.194, 5.77], [2.729, 5.12, 12.653], [8.556, 10.185, 15.776], [5.266, 4.871, 10.07], [6.983, 7.217, 11.79], [8.7, 2.674, 10.592], [9.937, 3.7, 10.059], [4.936, 7.294, 7.265], [6.268, 4.471, 11.283], [4.722, 2.096, 11.399], [6.409, 2.52, 8.072], [6.594, 1.3, 9.134], [6.242, 6.45, 7.712], [2.726, 8.88, 15.607], [8.523, 5.543, 8.692], [9.792, 8.609, 11.741], [10.264, 0.127, 6.513], [8.167, 1.437, 9.676], [2.894, 4.994, 10.992], [2.366, 9.332, 12.836], [6.949, 7.107, 10.179], [7.591, 8.932, 15.542], [9.132, 2.937, 6.177], [0.816, 5.0, 6.1], [6.099, 10.469, 8.323], [2.268, 7.884, 10.543], [6.217, 2.586, 6.447], [9.75, 4.507, 8.566], [2.746, 6.754, 12.985], [9.269, 3.171, 7.781], [0.504, 5.069, 7.698], [4.152, 6.164, 6.389], [0.719, 6.55, 5.536], [4.064, 9.686, 10.681], [3.755, 4.588, 6.619], [5.486, 3.344, 12.162], [2.544, 9.824, 8.694], [3.454, 4.271, 8.183], [1.272, 4.517, 13.0], [7.463, 6.754, 8.705], [7.517, 3.762, 10.604], [8.959, 2.203, 12.149], [3.888, 0.28, 6.699], [4.923, 3.544, 6.121], [3.364, 8.714, 9.636], [9.679, 10.195, 7.976], [1.263, 7.749, 20.668], [2.641, 2.505, 22.512], [10.416, 2.496, 22.706], [4.046, 7.746, 23.002], [2.674, 0.748, 24.463], [7.925, 0.748, 24.463], [10.283, 4.522, 18.498], [6.431, 4.0, 20.028], [10.409, 5.993, 22.711], [7.919, 4.247, 24.477], [3.666, 5.838, 18.774], [1.182, 2.785, 19.008], [8.066, 0.861, 16.783], [3.891, 4.175, 16.618], [9.292, 4.243, 23.002], [2.67, 4.245, 24.472], [0.235, 0.742, 24.521], [9.02, 0.532, 14.373], [2.633, 5.991, 22.515], [0.029, 2.329, 16.586], [7.883, 5.991, 22.516], [7.488, 5.764, 20.285], [7.892, 2.507, 22.516], [10.416, 9.491, 22.703], [6.255, 5.953, 18.45], [3.995, 7.823, 20.848], [1.383, 2.496, 24.094], [7.922, 7.744, 24.467], [8.901, 6.156, 18.947], [5.481, 7.751, 24.532], [4.897, 7.498, 18.853], [2.121, 2.859, 17.017], [4.764, 0.385, 15.717], [8.879, 4.321, 20.911], [4.045, 4.247, 23.001], [6.634, 2.499, 24.099], [5.162, 9.496, 22.71], [0.817, 5.158, 20.005], [9.291, 1.023, 20.836], [8.024, 2.941, 14.497], [4.901, 7.628, 16.816], [3.487, 4.173, 20.865], [2.895, 8.54, 18.542], [0.231, 7.744, 24.527], [5.107, 4.096, 18.375], [5.485, 0.747, 24.524], [9.297, 7.742, 22.999], [5.478, 4.247, 24.53], [5.878, 9.862, 20.542], [4.051, 0.749, 22.998], [2.67, 7.744, 24.469], [6.629, 5.996, 24.102], [5.167, 2.5, 22.709], [7.968, 2.479, 20.427], [5.159, 5.999, 22.716], [2.435, 9.232, 20.408], [2.64, 9.495, 22.514], [2.426, 6.019, 20.442], [8.432, 2.9, 16.527], [1.579, 0.515, 20.228], [1.382, 9.492, 24.094], [6.589, 7.791, 20.229], [7.892, 9.494, 22.515], [2.716, 2.278, 20.292], [0.228, 4.243, 24.528], [9.302, 0.744, 22.997], [6.632, 9.496, 24.096], [4.095, 0.515, 20.888], [5.214, 9.565, 18.708], [1.378, 5.991, 24.098], [6.741, 0.96, 20.068], [3.716, 9.84, 17.056], [10.327, 0.667, 18.588], [5.787, 7.955, 12.452], [3.782, 4.659, 13.758], [6.442, 3.4, 17.025], [3.791, 2.538, 18.61], [6.853, 5.624, 12.249], [1.146, 0.208, 14.845], [2.974, 6.348, 16.02], [2.168, 0.621, 17.285], [8.997, 4.856, 16.631], [9.779, 5.097, 12.911], [4.91, 2.753, 14.848], [2.525, 2.219, 15.177], [8.909, 2.892, 18.626], [1.28, 4.809, 17.141], [4.975, 9.729, 13.585], [2.057, 0.453, 11.135], [7.799, 6.877, 16.876], [10.007, 9.682, 16.36]]}, "structure_after_r2SCAN": {"cell_angstrom": [10.5, 10.5, 30.0], "elements": "O Si O O Si O O O O O O O Si Si O O Si Si O O Si O O O O O O Si Si O Si Si O Si Si Si O Si O O O Si Si O O O O O Si Si O O Si Si O O O O O O Si O O O O Si O O O O Si O O O O Hf O O Hf O O O O O O O Hf O O O O O O Hf O O O O Hf O O O Hf Hf O O Hf Hf O O O O O O O O Hf O Hf O Hf Hf O Hf O Hf O Hf O Hf Hf O Hf O O Hf O Hf Hf O O Hf O Hf Ac O O O O O Ac Ac O O Pb Ac O O O Ac Pb Ac O", "tags": "1110101000100111000001001001111110110001010111110001001000010100101100101222221122111122212121221122121111222111111212221222212121112121222112111111111111111111111", "positions_angstrom": [[3.702, 2.764, 10.239], [1.821, 8.033, 12.017], [3.726, 1.367, 12.396], [10.174, 3.996, 5.468], [7.692, 1.594, 13.267], [6.128, 1.006, 5.946], [5.713, 1.292, 10.441], [4.032, 7.667, 8.569], [0.287, 7.834, 7.784], [8.171, 8.088, 8.134], [6.301, 0.922, 12.93], [9.475, 1.37, 5.859], [5.433, 10.312, 6.84], [3.688, 4.334, 9.811], [9.753, 8.573, 10.107], [0.272, 7.666, 12.309], [9.619, 8.668, 8.534], [2.504, 10.096, 7.102], [2.319, 4.42, 5.847], [2.261, 8.677, 6.3], [0.765, 8.012, 6.24], [10.056, 10.176, 12.16], [1.303, 0.606, 6.729], [10.314, 9.224, 5.629], [8.272, 8.009, 12.245], [5.412, 8.695, 6.523], [7.575, 3.194, 5.77], [2.541, 5.277, 12.526], [8.038, 10.194, 15.526], [5.137, 5.01, 10.176], [6.963, 7.16, 11.798], [8.611, 2.728, 10.524], [9.884, 3.693, 10.043], [4.936, 7.294, 7.265], [6.246, 4.485, 11.24], [4.709, 2.098, 11.368], [6.409, 2.52, 8.072], [6.594, 1.3, 9.134], [6.242, 6.45, 7.712], [2.245, 8.939, 15.314], [8.523, 5.543, 8.692], [9.648, 8.714, 11.72], [10.264, 0.127, 6.513], [8.153, 1.414, 9.666], [2.652, 5.014, 10.879], [2.177, 9.497, 12.612], [6.935, 7.101, 10.177], [6.978, 9.042, 15.2], [9.132, 2.937, 6.177], [0.816, 5.0, 6.1], [6.099, 10.469, 8.323], [2.117, 7.913, 10.416], [6.217, 2.586, 6.447], [9.75, 4.507, 8.566], [2.69, 6.929, 12.81], [9.269, 3.171, 7.781], [0.504, 5.069, 7.698], [4.152, 6.164, 6.389], [0.719, 6.55, 5.536], [4.065, 9.586, 10.7], [3.755, 4.588, 6.619], [5.482, 3.344, 12.118], [2.544, 9.824, 8.694], [3.454, 4.271, 8.183], [1.101, 4.893, 13.125], [7.463, 6.754, 8.705], [7.358, 3.73, 10.381], [8.707, 2.278, 12.107], [3.888, 0.28, 6.699], [4.923, 3.544, 6.121], [3.327, 8.686, 9.627], [9.679, 10.195, 7.976], [0.744, 7.893, 20.303], [2.096, 2.632, 22.081], [9.871, 2.623, 22.276], [3.501, 7.873, 22.571], [2.129, 0.874, 24.032], [7.38, 0.875, 24.033], [9.762, 4.614, 17.979], [5.887, 4.093, 19.696], [9.864, 6.12, 22.28], [7.374, 4.374, 24.047], [3.116, 5.964, 18.353], [0.639, 2.94, 18.585], [7.538, 0.885, 16.526], [3.307, 4.188, 16.34], [8.748, 4.37, 22.572], [2.125, 4.372, 24.042], [-0.31, 0.868, 24.091], [8.557, 0.526, 14.159], [2.088, 6.117, 22.084], [-0.56, 2.491, 16.18], [7.338, 6.118, 22.086], [6.974, 5.863, 19.82], [7.347, 2.634, 22.086], [9.871, 9.618, 22.272], [5.676, 6.011, 18.146], [3.479, 7.94, 20.44], [0.838, 2.622, 23.664], [7.377, 7.871, 24.037], [8.308, 6.153, 18.375], [4.936, 7.878, 24.101], [4.389, 7.609, 18.448], [1.568, 2.935, 16.576], [4.278, 0.448, 15.434], [8.364, 4.446, 20.493], [3.501, 4.374, 22.571], [6.089, 2.626, 23.668], [4.617, 9.622, 22.28], [0.288, 5.379, 19.423], [8.727, 1.14, 20.438], [7.414, 2.871, 14.258], [4.53, 7.636, 16.416], [2.966, 4.307, 20.396], [2.388, 8.595, 18.153], [-0.314, 7.871, 24.096], [4.446, 4.211, 18.122], [4.94, 0.874, 24.094], [8.752, 7.869, 22.568], [4.934, 4.374, 24.1], [5.349, 9.972, 20.126], [3.506, 0.876, 22.568], [2.125, 7.871, 24.039], [6.084, 6.123, 23.672], [4.622, 2.627, 22.278], [7.404, 2.605, 20.03], [4.614, 6.126, 22.285], [1.921, 9.364, 19.99], [2.095, 9.621, 22.083], [1.877, 6.175, 20.004], [7.751, 2.924, 16.28], [1.037, 0.63, 19.824], [0.837, 9.618, 23.664], [6.101, 7.935, 19.777], [7.347, 9.621, 22.084], [2.134, 2.383, 19.872], [-0.317, 4.37, 24.098], [8.758, 0.87, 22.566], [6.087, 9.623, 23.666], [3.548, 0.604, 20.478], [4.654, 9.679, 18.313], [0.833, 6.118, 23.668], [6.184, 1.082, 19.661], [3.15, 9.985, 16.729], [9.767, 0.763, 18.178], [5.681, 7.646, 12.544], [3.678, 4.797, 13.535], [5.877, 3.536, 16.764], [3.28, 2.542, 18.279], [7.06, 5.532, 12.189], [0.655, 0.201, 14.458], [2.474, 6.412, 15.609], [1.609, 0.747, 16.914], [8.467, 4.859, 16.015], [9.501, 4.553, 13.78], [4.467, 2.76, 14.617], [1.953, 2.306, 14.762], [8.369, 3.008, 18.256], [0.695, 4.904, 16.581], [4.723, 9.574, 13.41], [2.03, 0.583, 10.95], [7.027, 6.848, 16.29], [9.448, 9.64, 16.119]]}, "run_times": ["melt and quench of 2 cells with the learned potential PET-MAD, 64 runs (163 atoms): 2,033 to 6,212 s each on 4 vCPUs (AMD EPYC, Intel Xeon).", "r²SCAN relaxation, 128 runs (163 atoms): 341 to 1,994 s each on 16 vCPUs (AMD EPYC, Intel Xeon).", "HSE06 single point, 4 runs (163 atoms): 802 to 1,280 s each on 16 vCPUs (AMD EPYC, Intel Xeon)."]}